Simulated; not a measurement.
{"formula": "Ti2CuSn", "space_group": "P4/mmm", "property": "optical response and colour of a metal", "method": {"name": "r²SCAN", "program": "dft", "known_error": "In our tests on 21 metals, its reflectance near 633 nm missed the measured one by 4 percentage points in the median, but by 19 to 28 in copper, TiN and AuAl₂, and in an earlier test by 38 in VN."}, "notes": ["The spectrum is that of independent particles, without local fields or spin–orbit coupling. The free electrons' damping isn't calculated, but taken as 0.1 eV. The transitions between bands are smeared by 0.1 eV, and their lifetimes, which would smooth peaks and dips, are left out.", "A reflectance is a flat surface's at normal incidence, and the colour is that of its mirror reflection in daylight. They and ε are means over polarisations. The film is free-standing and has that mean ε, and the sunlight is AM1.5G. The sphere is far smaller than the wavelength, and a value for a range is a mean over photon energy.", "r²SCAN puts the filled d bands of Cu too high, so any transitions from them begin too low, in a true metal by some tenths of an eV. These are the figures of the magnetic order that is given, and can change much with that order. The plasma energy and colour can be far off if the moments are false.", "The lowest plasmon is taken as the first energy at which ε₁ rises through zero with an ε₂ under 2, or under 5 if that zero is sharp. The strongest peak of energy loss can lie far higher. Over 8 eV ε₁ often grazes zero, so the plasmon can be many eV wide, and another zero could have counted. Its energy hasn't been tested against measurement.", "The remaining notes are on the crystal's structure and ground state.", "r²SCAN can give a metal moments that are too large, or that the real one lacks, and can choose the wrong order."], "structure": {"cell": {"a": 3.985, "c": 4.202}, "sites": [["Ti", "2e", 0, 0.5, 0.5], ["Cu", "1a", 0, 0, 0], ["Sn", "1c", 0.5, 0.5, 0]], "relaxed_in": "r²SCAN", "starting_structure": "a calculated one from the Alexandria database"}, "values": {"unscreened_plasma_energy_of_free_electrons_eV": 3.27, "least_unscreened_plasma_energy_over_polarisations_eV": 1.79, "polarisation_of_plasmon_and_onset": "across c", "lowest_plasmon_eV": 15.52, "interband_onset_eV": null, "reflectance_percent": {"450 nm": 48, "550 nm": 48, "633 nm": 50, "650 nm": 50}, "permittivity_at_633_nm": {"ε1": 2.8, "ε2": 18}, "interband_ε2": {"0.5 eV": 25, "0.75 eV": 35, "1 eV": 36, "1.25 eV": 31, "1.5 eV": 23, "2 eV": 18, "3 eV": 12, "5 eV": 12}, "colour_CIELAB": {"L*": 75, "a*": 0, "b*": 1, "C*": 1}, "sunlight_absorbed_by_an_opaque_piece_percent": 47, "daylight_through_a_10_nm_film_percent": 26, "width_of_hyperbolic_range_eV": 0.0, "absorption_of_a_small_sphere_in_water_um2_per_um3": {"400 to 700 nm": 16, "700 to 1350 nm": 5.3}, "mean_interband_ε2_from_800_to_2500_nm": 32}, "ground_state": {"method": "r²SCAN", "program": "dft", "energy_above_hull_meV_per_atom": 36, "magnetic_order": "antiferromagnetic"}, "notes_on_the_results": {"notes": ["The free electrons' plasma energy is 3.27 eV (3.8 across c and 1.8 along c). The plasmon is given for light polarised across c, where the crystal conducts best. That polarisation's ε₁ first rises through zero at 0.55 eV, but with an ε₂ of 43 that is too damped to count as a plasmon. The lowest zero that is sharp, or has little loss, is the plasmon at 15.52 eV.", "Up to 8 eV, the mean ε₂ of the transitions between bands has local peaks of 36 at 0.9 eV and 13 at 5.7 eV. For light polarised across c, the ε₂ of the transitions between bands is already over 1 at 0.3 eV, the lowest energy that is looked at, so no onset is given. A clear window, in which it stays under 1 just above the plasmon, is looked for only where the plasmon lies under 5 eV.", "At 633 nm, by axis, ε is 5.0 + 18i across c and −1.5 + 19i along c. Depending on the polarisation, it reflects 48% across c and 54% along c, a contrast of 6 points.", "The absorption of a small sphere of it in water has no strong, clear peak between 0.5 and 5 eV, but rises to 37 μm² per μm³ by 5 eV. The sphere's plasmon needs ε₁ near −3.5 and a small ε₂.", "From 1.29 eV to 3.18 eV, ε₁ is negative for one polarisation and positive for another, and that is the widest of several such stretches. But to count as hyperbolic it has to be larger in size than ε₂ in both, and no such range is 0.05 eV wide. Within that stretch it comes nearest at 2.71 eV, where ε is 1.9 + 16i across c and −1.4 + 12i along c."]}, "run_times": {"this_property": ["r²SCAN single point with independent-particle optics (8 atoms, 648 k-points, 324-point k-mesh for the optics, 119 bands, k·p interpolation between the k-points, spin-polarised): 2.0 min on 4 vCPUs (AMD EPYC)."]}}